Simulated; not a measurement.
{"formula": "V3Fe3C", "space_group": "Fd-3m", "property": "magnetic moments under pressure", "method": {"name": "r²SCAN, from cells of slightly less and more volume with the shape and atoms relaxed, at 0 K", "program": "dft", "known_error": "In our tests of r²SCAN on three strongly magnetic metals, the net moment's fall with pressure was within 12% of the measured one in two of them, but three times too small in YFe₂, and in 29 crystals whose d ln m/d ln V was 1 or more, another meta-GGA found no magnetic order in half, and typically differed by a factor of two in the rest."}, "notes": ["The remaining notes are on the crystal's structure and ground state.", "r²SCAN puts the magnetic metals Cr, Fe and Co too low in energy beside many of their compounds, so one that has been made can seem unstable, most of all where that element is among its competing phases.", "r²SCAN can give a metal moments that are too large, or that the real one lacks, and can choose the wrong order."], "structure": {"origin_choice": 2, "cell": {"a": 10.857}, "sites": [["V", "48f", 0.4357, 0.125, 0.125], ["Fe", "16c", 0, 0, 0], ["Fe", "32e", 0.2098, 0.2098, 0.2098], ["C", "16d", 0.5, 0.5, 0.5]], "relaxed_in": "r²SCAN", "starting_structure": "a calculated one from the Materials Project"}, "values": {"log_moment_slope_with_log_volume": 1.64, "hydrostatic_bulk_modulus_GPa": 192}, "ground_state": {"method": "r²SCAN", "program": "dft", "energy_above_hull_meV_per_atom": 98, "magnetic_order": "ferrimagnetic"}, "notes_on_the_results": {"notes": ["With 2% less and more volume (steps of 0.02 in ln V), and the shape and atoms relaxed, in the same magnetic order, the pressure changes by +4.02 and −3.67 GPa, which is a bulk modulus of 192 GPa.", "The integral of the spin density's size, which is 1.49 μB per atom, changes by −3.26% when squeezed and by +3.28% when stretched, so d ln m/d ln V is 1.64. The net moment changes by −0.041 and +0.022 μB per formula unit."]}, "run_times": {"this_property": ["r²SCAN relaxation in a fixed cell, 3 runs (28 atoms, 7×7×7 k-mesh, spin-polarised): from 46 s (3 steps) to 2.1 min (4 steps) on 16 vCPUs (AMD EPYC), summing to 3.7 min."]}}